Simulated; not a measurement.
{"series": "Core levels of the products of the adsorption of the compounds MF3 on TiN(111), with a full layer of O in the places of the next N, and H on one O in three", "what_changes": "the central atom M", "about": "These values are gathered from the members' own records, and the series may have further members that aren't given here. A pair of members is compared in the methods that have both. The methods disagree on it if two put it in opposite orders, each by more than any stated margin, and it's otherwise too close to tell if one is within that margin. Signs are counted likewise. A percentage is null where the mean size is within the margin. Agreement between methods doesn't show that they're right.", "quantities": [{"quantity": "F 1s binding energy from the Fermi level, in eV", "methods_and_checks": ["Plane-wave PAW DFT in VASP 6.6.1, as the difference of total energies with and without a core hole, corrected on a surface for the hole's periodic images. Each functional takes the same structure, which r²SCAN+rVV10 in our DFT code relaxed, mostly from a learned potential's proposal. Each element's binding energies are tied to one measured line, so the functionals' agreement on their size shows little, and it's their changes between members that test them. The runs have a frozen core, and on our test molecules r²SCAN's 2p shifts of Al, Si, P and S were on average 6 to 7% larger than all-electron PySCF's, by up to 0.6 eV, and some metals' were off by as large a share or more. A small shift whose initial- and final-state parts nearly cancel can be off by a larger one. A member with unlike atoms of an element gives the sort that its note names. Unless the quantity names an element, that atom can be of another element from one member to the next, as the one that binds comes first. Outside metals each face has its own zero, its vacuum level, so a change of binding energy between faces includes that of their potentials, and spectra wouldn't show it as it stands. Members can differ in their site and coverage, and their own records have the known errors."], "members": [{"member": "NF3", "note": "1s of F, bonded to Ti of the surface; its sort is unchecked against measurements", "r²SCAN": 684.56, "RPBE": 684.45, "PBEsol": 684.53}, {"member": "ClF3", "note": "1s of F, bonded to Ti of the surface; the mean of 1 at 683.84 and 1 at 684.52 in r²SCAN; its sort is unchecked against measurements", "r²SCAN": 684.18, "RPBE": 684.1, "PBEsol": 684.17}], "agreement": {"margin": 0.1, "all methods": {"on_each_member's_sign": {"agree": 2, "disagree": 0}, "on_each_pair's_order": {"agree": 1, "disagree": 0}}, "RPBE against r²SCAN": {"on_each_member's_sign": {"agree": 2, "disagree": 0}, "on_each_pair's_order": {"agree": 1, "disagree": 0}, "mean_difference": -0.095, "mean_absolute_difference_as_percent_of_the_mean_size": 0.0, "mean_absolute_difference_in_changes_between_members_as_percent_of_their_mean_size": 7.9}, "PBEsol against r²SCAN": {"on_each_member's_sign": {"agree": 2, "disagree": 0}, "on_each_pair's_order": {"agree": 1, "disagree": 0}, "mean_difference": -0.02, "mean_absolute_difference_as_percent_of_the_mean_size": 0.0, "mean_absolute_difference_in_changes_between_members_as_percent_of_their_mean_size": 5.3}}}, {"quantity": "shift of the named atom's line from the free molecule's, in eV", "methods_and_checks": ["Plane-wave PAW DFT in VASP 6.6.1, as the difference of total energies with and without a core hole, corrected on a surface for the hole's periodic images. Each functional takes the same structure, which r²SCAN+rVV10 in our DFT code relaxed, mostly from a learned potential's proposal. Each element's binding energies are tied to one measured line, so the functionals' agreement on their size shows little, and it's their changes between members that test them. The runs have a frozen core, and on our test molecules r²SCAN's 2p shifts of Al, Si, P and S were on average 6 to 7% larger than all-electron PySCF's, by up to 0.6 eV, and some metals' were off by as large a share or more. A small shift whose initial- and final-state parts nearly cancel can be off by a larger one. A member with unlike atoms of an element gives the sort that its note names. Unless the quantity names an element, that atom can be of another element from one member to the next, as the one that binds comes first. Outside metals each face has its own zero, its vacuum level, so a change of binding energy between faces includes that of their potentials, and spectra wouldn't show it as it stands. Members can differ in their site and coverage, and their own records have the known errors."], "members": [{"member": "NF3", "note": "1s of F, bonded to Ti of the surface; counted from free NF3's F bonded to N; its sort is unchecked against measurements", "r²SCAN": -6.75, "RPBE": -6.8, "PBEsol": -6.69}, {"member": "ClF3", "note": "2p3/2 of Cl, bonded to Ti of the surface; counted from free ClF3's Cl bonded to 3 F; its sort is unchecked against measurements", "r²SCAN": -11.5, "RPBE": -11.32, "PBEsol": -11.19}], "agreement": {"margin": 0.1, "all methods": {"on_each_member's_sign": {"agree": 2, "disagree": 0}, "on_each_pair's_order": {"agree": 1, "disagree": 0}}, "RPBE against r²SCAN": {"on_each_member's_sign": {"agree": 2, "disagree": 0}, "on_each_pair's_order": {"agree": 1, "disagree": 0}, "mean_difference": 0.065, "mean_absolute_difference_as_percent_of_the_mean_size": 1.3, "mean_absolute_difference_in_changes_between_members_as_percent_of_their_mean_size": 4.8}, "PBEsol against r²SCAN": {"on_each_member's_sign": {"agree": 2, "disagree": 0}, "on_each_pair's_order": {"agree": 1, "disagree": 0}, "mean_difference": 0.185, "mean_absolute_difference_as_percent_of_the_mean_size": 2.0, "mean_absolute_difference_in_changes_between_members_as_percent_of_their_mean_size": 5.3}}}, {"quantity": "shift from the substrate's own line, of a surface atom that the species has changed, in eV", "methods_and_checks": ["Plane-wave PAW DFT in VASP 6.6.1, as the difference of total energies with and without a core hole, corrected on a surface for the hole's periodic images. Each functional takes the same structure, which r²SCAN+rVV10 in our DFT code relaxed, mostly from a learned potential's proposal. Each element's binding energies are tied to one measured line, so the functionals' agreement on their size shows little, and it's their changes between members that test them. The runs have a frozen core, and on our test molecules r²SCAN's 2p shifts of Al, Si, P and S were on average 6 to 7% larger than all-electron PySCF's, by up to 0.6 eV, and some metals' were off by as large a share or more. A small shift whose initial- and final-state parts nearly cancel can be off by a larger one. A member with unlike atoms of an element gives the sort that its note names. Unless the quantity names an element, that atom can be of another element from one member to the next, as the one that binds comes first. Outside metals each face has its own zero, its vacuum level, so a change of binding energy between faces includes that of their potentials, and spectra wouldn't show it as it stands. Members can differ in their site and coverage, and their own records have the known errors."], "members": [{"member": "NF3", "note": "2p3/2 of surface Ti bonded to 3 O, and to 2 F and N of the species; its sort is unchecked against measurements", "r²SCAN": 1.48, "RPBE": 1.3, "PBEsol": 1.25}, {"member": "ClF3", "note": "2p3/2 of surface Ti bonded to 3 O, and to 2 F and Cl of the species; its sort is unchecked against measurements", "r²SCAN": 2.03, "RPBE": 1.82, "PBEsol": 1.78}], "agreement": {"margin": 0.1, "all methods": {"on_each_member's_sign": {"agree": 2, "disagree": 0}, "on_each_pair's_order": {"agree": 1, "disagree": 0}}, "RPBE against r²SCAN": {"on_each_member's_sign": {"agree": 2, "disagree": 0}, "on_each_pair's_order": {"agree": 1, "disagree": 0}, "mean_difference": -0.195, "mean_absolute_difference_as_percent_of_the_mean_size": 11.1, "mean_absolute_difference_in_changes_between_members_as_percent_of_their_mean_size": 5.5}, "PBEsol against r²SCAN": {"on_each_member's_sign": {"agree": 2, "disagree": 0}, "on_each_pair's_order": {"agree": 1, "disagree": 0}, "mean_difference": -0.24, "mean_absolute_difference_as_percent_of_the_mean_size": 13.7, "mean_absolute_difference_in_changes_between_members_as_percent_of_their_mean_size": 3.6}}}]}